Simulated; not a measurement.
{"formula": "Cs3RuCl7", "space_group": "P4/mbm", "property": "Bader charges", "method": {"name": "r²SCAN+rVV10, with Bader's analysis of the density", "program": "our DFT code", "known_error": "In our tests on over 100 crystals, our DFT code's and VASP's mean charges of an element differed by 0.01 e in the median, and by about 0.3 e at most, in perchlorates, where our DFT code's match a calculation with all the electrons."}, "notes": ["Sites are numbered by element in the order of the structure's list, and are given only where an element's atoms differ by 0.05 e or more.", "A Bader charge is not an oxidation state: in a salt it's usually smaller, and in an alloy it also counts how the atoms share the space.", "Our own script averages the atoms' charges, and gives any maximum of the density on a bond between two like atoms of a non-metal or metalloid to those atoms.", "The remaining notes are on the crystal's structure and ground state.", "Without a U, the gap in r²SCAN+rVV10 of a compound with moments on an open d shell can be several times too narrow.", "r²SCAN+rVV10 can choose the wrong magnetic order, or give one to a crystal that really has none."], "caution": "The crystal's structure or ground state is in some doubt; see the notes after the results.", "values": {"mean_charges_e": {"Cs": 0.88, "Ru": 1.44, "Cl": -0.58}, "charges_of_unlike_sites_e": {"Cl1": -0.86, "Cl2": -0.55, "Cl3": -0.53}, "mean_basin_volumes_Å3": {"Cs": 37.9, "Ru": 12.3, "Cl": 31.3}}, "structure": {"cell": {"a": 9.859, "c": 7.109}, "sites": [["Cs", "2a", 0, 0, 0], ["Cs", "4h", 0.1788, 0.6788, 0.5], ["Ru", "2d", 0, 0.5, 0], ["Cl", "2b", 0, 0, 0.5], ["Cl", "4g", 0.1681, 0.6681, 0], ["Cl", "8k", 0.382, 0.882, 0.2313]], "relaxed_in": "r²SCAN+rVV10", "starting_structure": "a calculated one from the Alexandria database"}, "ground_state": {"method": "r²SCAN+rVV10", "program": "our DFT code", "energy_above_hull_meV_per_atom": 35, "magnetic_order": "antiferromagnetic"}, "notes_on_the_results": {"notes": ["The remaining notes are on the crystal's structure and ground state.", "The ground state leaves out spin–orbit coupling, which is strong on Ru, and can change or remove the moments, and with them the order and any gap."]}, "run_times": {"this_property": ["Our DFT code, r²SCAN+rVV10 single point with Bader charges (44 atoms, 36 k-points, spin-polarised): 2.3 min on 16 vCPUs (Intel Xeon)."]}}